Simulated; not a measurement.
{"title": "C (second layer) + Si (top layer) → C (top layer) + Si (second layer), on Si(001)-2×1, strained by −3.0% in its plane", "sort": "direct exchange between the top two layers", "process": "epitaxy on Si from the vapour, or its doping, pretreatment or contamination", "equation": "C (second layer) + Si (top layer) → C (top layer) + Si (second layer)", "surface": "Si(001)-2×1, strained by −3.0% in its plane: rows of dimers, eight to a cell. It is clean.", "series": [{"series": "direct exchange between the top two layers, as the strain changes (dopant: C; crystal: Si; face: (001)-2×1; cover: none)", "what_changes": "the strain", "here": "strained by −3.0% in its plane"}, {"series": "direct exchange between the top two layers, as the dopant changes (crystal: Si; face: (001)-2×1; cover: none; strain: strained by −3.0% in its plane)", "what_changes": "the dopant", "here": "C"}, {"series": "direct exchange between the top two layers, as the cover changes (dopant: C; crystal: Si; face: (001)-2×1; strain: strained by −3.0% in its plane)", "what_changes": "the cover", "here": "none"}], "method": {"slab": "The slab has 7 atomic layers, and was built, before its strain, at the bulk's r²SCAN+rVV10 lattice constants. Its lowest two layers are held, as is the underside's ending of H. The top's reconstruction and cover were chosen, and weren't tested against others. For this record DFT relaxed all but the 64 held atoms of the slab's 144 (Si₁₁₁CH₃₂), in a periodic cell of 14.91 by 14.91 Å at 90° (2.22 nm²) that is 22.5 Å high.", "dft": "Plane-wave PAW DFT in our DFT code, with a cutoff of 510 eV (around which the plane waves fade out), the single k-point (0.25, 0.25), Gaussian smearing of 0.02 eV and a dipole correction. Structures were converged on r²SCAN+rVV10's own forces, to 0.03 eV/Å unless a doubt says otherwise, by our optimiser, in which a learned potential only chooses the next point. Each energy is then a single point with a search for lower electronic states, magnetic ones included. The values in HSE06-D3(BJ), rev-vdW-DF2 and RPBE are such single points on r²SCAN+rVV10's structures, and not those methods' own minima or saddles. RPBE has no dispersion term, so can put a state that dispersion binds, as it does a large adsorbed molecule, far too high. The values on a finer k-mesh are single points on the same structures. VASP 6.6.1 repeated r²SCAN+rVV10's single points, with its own PAW datasets and a cutoff of 600 eV.", "search": "Paths were searched with the potential PET-MAD (PET-MAD-S 1.6, learned from r²SCAN without spin), with D3(BJ) added. It relaxed 32 chains of images to 2 given ends, and found 32 paths, repeats included. DFT's path ran on past the finished exchange, to an end that was little or no lower, and that tail is left out. 6 of the lowest paths were then tried in DFT. The record gives one that runs downhill from the gas if there is one, and otherwise the lowest, preferring those without side reactions. Each saddle has a negative curvature in DFT, and was followed down on both sides. A lower path, or another reaction altogether, may exist.", "zero_point_terms": "They are harmonic, from the vibrations of 7 atoms at and around the reacting bonds, with all the others held. Each is for r²SCAN+rVV10's own states, and needn't suit a method whose value is between others. ", "warnings": "The optimiser's points go through the program's interface for dynamics, which can warn of a trajectory's energy whenever the search jumps to an unrelated structure. A real change of electronic state at a given structure shows against its single point, and is then listed as a doubt."}, "known_errors": ["This sort of step hasn't been checked against measurements. Where 17 of our saddles' energies from the gas were set against experiments, mostly for small molecules on silicon and metals, r²SCAN+rVV10 was off by 0.38 eV on average (70% of their mean size), and too low in 16. On the same structures the error was 0.30 eV (55%) in rev-vdW-DF2, 0.28 eV (51%) in RPBE.", "In 94 random steps of this kind, a second search with two to four times the tries found a path more than 0.1 eV lower, or one with no barrier, in 6, where barriers averaged 1.0 eV. Six slower ones hadn't ended, and neither search can find a mechanism that wasn't among its routes.", "On our structures, mostly of non-metals, VASP's single points repeated 133 of r²SCAN+rVV10's barriers to 0.008 eV on average (1% of their mean size), and 159 reaction energies to 0.012 eV (1%). A finer k-mesh moved such values by under 0.01 eV on average (under 1%), and by 0.17 eV at most.", "Energies are electronic ones, extrapolated to no smearing, with no zero-point, thermal or entropy terms and no spin–orbit coupling. They hold for this slab and coverage, and the slab's size wasn't varied for this case."], "doubts": ["Some of these results are doubtful; see the notes after them."], "reacting_bonds": {"site_and_mechanism": "the two bonded atoms swap places directly, with no adatom or vacancy to help"}, "outcome": "4 saddles were found on the path.", "values": [{"quantity": "barrier", "definition": "The energy of saddle 3 less that of the surface before the step. It's the path's largest rise from a minimum to a later saddle.", "eV": {"r²SCAN+rVV10": 2.68, "HSE06-D3(BJ)": 2.89, "rev-vdW-DF2": 2.64, "RPBE": 2.74, "r²SCAN+rVV10 on a finer k-mesh": 2.7, "r²SCAN+rVV10 in VASP": 2.69}, "agreement": "The slab's 3 methods with dispersion span 0.25 eV, or 9% of r²SCAN+rVV10's value.", "zero_point_term_to_add_eV": {"r²SCAN+rVV10": -0.03}}, {"quantity": "reverse barrier", "definition": "The energy of saddle 3 less that of the path's end. It's the largest such rise on the way back from the path's end.", "eV": {"r²SCAN+rVV10": 2.82, "HSE06-D3(BJ)": 2.98, "rev-vdW-DF2": 2.65, "RPBE": 2.75, "r²SCAN+rVV10 on a finer k-mesh": 2.84, "r²SCAN+rVV10 in VASP": 2.83}, "agreement": "The slab's 3 methods with dispersion span 0.33 eV, or 12% of r²SCAN+rVV10's value.", "zero_point_term_to_add_eV": {"r²SCAN+rVV10": -0.06}}, {"quantity": "reaction energy", "definition": "The energy of the path's end less that of the surface before the step. It's negative where the step releases energy. The product is the minimum in which this path ends, and may not be the lowest.", "eV": {"r²SCAN+rVV10": -0.14, "HSE06-D3(BJ)": -0.09, "rev-vdW-DF2": -0.01, "RPBE": -0.01, "r²SCAN+rVV10 on a finer k-mesh": -0.14, "r²SCAN+rVV10 in VASP": -0.14}, "agreement": "The slab's 3 methods with dispersion agree on the sign, and span 0.13 eV, or 93% of r²SCAN+rVV10's value.", "zero_point_term_to_add_eV": {"r²SCAN+rVV10": 0.03}}, {"quantity": "reaction energy to the lowest product found", "definition": "The same equation's energy, to the lowest product of a separate search over sites and conformers, which was built by rule and relaxed by DFT. No path to that product was calculated. This case's series take this value. In it C23 is bonded to Si8, Si19 and Si7; Si7 is bonded to C23, Si11, Si38 and Si39.", "eV": {"r²SCAN+rVV10": -0.3, "HSE06-D3(BJ)": -0.31, "rev-vdW-DF2": -0.17, "RPBE": -0.19, "r²SCAN+rVV10 on a finer k-mesh": -0.29, "r²SCAN+rVV10 in VASP": -0.3}, "agreement": "The slab's 3 methods with dispersion agree on the sign, and span 0.14 eV, or 47% of r²SCAN+rVV10's value. RPBE, without dispersion, has the same sign as r²SCAN+rVV10."}], "rate_constants": {"about": "log₁₀ of rates in s⁻¹ over one saddle at one site, by harmonic transition-state theory. Each takes its method's energies, and r²SCAN+rVV10's quantum vibrations of the atoms that the zero-point terms cover, with those under 50 cm⁻¹ raised to that. The spread is that of the methods with dispersion. It isn't the whole error, since tunnelling, other paths, anharmonic motion and the other atoms' entropy are left out. None is given where a barrier is too low for the theory, or from a molecule that the method binds by under 3kT. They haven't been checked against measurements, and aren't rates of growth or etching.", "tables": [{"of": "From the surface before the step over saddle 3. ", "rates": [{"celsius": 400, "log10_per_second": {"r²SCAN+rVV10": -6.8, "HSE06-D3(BJ)": -8.4, "rev-vdW-DF2": -6.5, "RPBE": -7.2}, "spread_in_decades": 1.9}, {"celsius": 600, "log10_per_second": {"r²SCAN+rVV10": -2.2, "HSE06-D3(BJ)": -3.4, "rev-vdW-DF2": -1.9, "RPBE": -2.5}, "spread_in_decades": 1.5}, {"celsius": 800, "log10_per_second": {"r²SCAN+rVV10": 0.7, "HSE06-D3(BJ)": -0.3, "rev-vdW-DF2": 0.9, "RPBE": 0.4}, "spread_in_decades": 1.2}, {"celsius": 1000, "log10_per_second": {"r²SCAN+rVV10": 2.7, "HSE06-D3(BJ)": 1.8, "rev-vdW-DF2": 2.8, "RPBE": 2.4}, "spread_in_decades": 1.0}]}, {"of": "Backwards from the path's end over saddle 3. ", "rates": [{"celsius": 400, "log10_per_second": {"r²SCAN+rVV10": -7.4, "HSE06-D3(BJ)": -8.6, "rev-vdW-DF2": -6.1, "RPBE": -6.8}, "spread_in_decades": 2.5}, {"celsius": 600, "log10_per_second": {"r²SCAN+rVV10": -2.6, "HSE06-D3(BJ)": -3.5, "rev-vdW-DF2": -1.6, "RPBE": -2.1}, "spread_in_decades": 1.9}, {"celsius": 800, "log10_per_second": {"r²SCAN+rVV10": 0.5, "HSE06-D3(BJ)": -0.3, "rev-vdW-DF2": 1.3, "RPBE": 0.8}, "spread_in_decades": 1.6}, {"celsius": 1000, "log10_per_second": {"r²SCAN+rVV10": 2.5, "HSE06-D3(BJ)": 1.9, "rev-vdW-DF2": 3.2, "RPBE": 2.8}, "spread_in_decades": 1.3}]}]}, "notes": ["HSE06-D3(BJ)'s values are less sure, since the program warned of the surface before the step, saddle 1, saddle 2, saddle 3, saddle 4 and the path's end (dispersion reference change).", "In rev-vdW-DF2 the atoms' moments differ much from r²SCAN+rVV10's in saddle 2."], "states": {"about": "All of these are r²SCAN+rVV10's, unless a key names another method. An atom's number is its place in the cell, and a bonded neighbour is any atom within about 1.3 times the sum of the covalent radii, which at a saddle can be a mere contact. Energies count from the surface before the step, with any arriving gas far away. An imaginary wavenumber is from DFT's curvature along a direction that the optimiser's model gave, so its size is a lower limit. Bader's charges are left out where their basins were doubtful, and on a slab with covalent bonds between like atoms, where their signs can mislead. Löwdin's are on another scale, and are too positive by the electrons that their orbitals miss, as their mean shows. Atoms' moments are Hirshfeld's. A slab's gap and edges are those of the whole thin slab at its k-points, surface states and underside included, so they aren't the material's own. Those points omit Γ, so they can overstate even the slab's gap, and serve only to compare states. The dipole is the whole cell's, and is positive where its positive end is on top.", "in_order": [{"state": "the surface before the step", "is": "a minimum", "energy_eV": 0.0, "bonded_neighbours_Å": {"C23": "Si11 1.90, Si39 1.95, Si38 1.95, Si7 2.04", "Si11": "C23 1.90, Si27 2.32, Si12 2.36"}, "loewdin_charges_e": {"C23": -0.83, "Si11": 0.53, "mean of all atoms": 0.04}, "gap_eV": {"r²SCAN+rVV10": 0.76, "HSE06-D3(BJ)": 1.15}, "band_edges_from_the_vacuum_eV": {"r²SCAN+rVV10": {"highest_filled": -5.38, "lowest_empty": -4.61}, "HSE06-D3(BJ)": {"highest_filled": -5.54, "lowest_empty": -4.39}}, "dipole_e_Å": -0.31}, {"state": "the path's start", "is": "a minimum", "energy_eV": 0.0}, {"state": "saddle 1", "is": "a saddle", "energy_eV": 1.92, "imaginary_wavenumber_per_cm": 364, "bonded_neighbours_Å": {"C23": "Si11 1.83, Si39 1.86, Si38 1.92", "Si11": "C23 1.83, Si27 2.27, Si12 2.35, Si43 2.73"}, "loewdin_charges_e": {"C23": -0.8, "Si11": 0.52, "mean of all atoms": 0.04}, "moments_muB": {"cell": 0.0, "Si59": 0.12}, "gap_eV": {"r²SCAN+rVV10": 0.34, "HSE06-D3(BJ)": 0.61}, "dipole_e_Å": -0.34, "other_bonds_since_the_reactants": "Si7–Si39 formed, and Si7–C23 parted"}, {"state": "intermediate 1", "is": "a minimum", "energy_eV": 1.48, "other_bonds_since_the_reactants": "Si7–Si39 and C23–Si59 formed, and Si7–C23 and Si39–Si59 parted"}, {"state": "saddle 2", "is": "a saddle", "energy_eV": 2.43, "imaginary_wavenumber_per_cm": 242, "bonded_neighbours_Å": {"C23": "Si11 1.83, Si39 1.83, Si59 1.86", "Si11": "C23 1.83, Si27 2.44, Si12 2.47, Si7 2.84, Si38 2.85"}, "loewdin_charges_e": {"C23": -0.78, "Si11": 0.4, "mean of all atoms": 0.04}, "moments_muB": {"cell": 0.0, "Si12": -0.45, "Si7": 0.13}, "gap_eV": {"r²SCAN+rVV10": 0.43, "HSE06-D3(BJ)": 0.68}, "dipole_e_Å": -0.22, "other_bonds_since_the_reactants": "Si7–Si39 and C23–Si59 formed, and Si7–C23, C23–Si38 and Si39–Si59 parted"}, {"state": "intermediate 2", "is": "a minimum", "energy_eV": 1.14, "other_bonds_since_the_reactants": "Si7–Si39, Si11–Si38, Si12–C23 and C23–Si59 formed, and Si7–C23, C23–Si38 and Si39–Si59 parted"}, {"state": "saddle 3", "is": "a saddle", "energy_eV": 2.68, "imaginary_wavenumber_per_cm": 331, "bonded_neighbours_Å": {"C23": "Si11 1.83, Si12 1.92, Si59 1.96, Si39 2.29", "Si11": "C23 1.83, Si7 2.28, Si38 2.30, Si39 2.39"}, "loewdin_charges_e": {"C23": -0.79, "Si11": 0.46, "mean of all atoms": 0.04}, "gap_eV": {"r²SCAN+rVV10": 0.43, "HSE06-D3(BJ)": 0.73}, "dipole_e_Å": -0.24, "other_bonds_since_the_reactants": "Si7–Si11, Si7–Si39, Si11–Si38, Si12–C23, Si12–Si27 and C23–Si59 formed, and Si7–C23, Si11–Si12, Si11–Si27, C23–Si38 and Si39–Si59 parted"}, {"state": "intermediate 3", "is": "a minimum", "energy_eV": 0.01, "other_bonds_since_the_reactants": "Si7–Si11, Si11–Si38, Si11–Si39, Si12–C23 and C23–Si27 formed, and Si7–C23, Si11–Si12, Si11–Si27, C23–Si38 and C23–Si39 parted"}, {"state": "saddle 4", "is": "a saddle", "energy_eV": 0.04, "imaginary_wavenumber_per_cm": 212, "bonded_neighbours_Å": {"C23": "Si12 1.78, Si11 1.85, Si27 1.87", "Si11": "C23 1.85, Si39 2.34, Si7 2.35, Si38 2.37"}, "loewdin_charges_e": {"C23": -0.85, "Si11": 0.4, "mean of all atoms": 0.04}, "moments_muB": {"cell": 0.0, "Si8": -0.37, "Si7": 0.35}, "gap_eV": {"r²SCAN+rVV10": 0.45, "HSE06-D3(BJ)": 0.76}, "dipole_e_Å": -0.2, "other_bonds_since_the_reactants": "Si7–Si11, Si11–Si38, Si12–C23 and C23–Si27 formed, and Si7–C23, Si11–Si12, Si11–Si27, C23–Si38 and C23–Si39 parted"}, {"state": "the path's end", "is": "a minimum", "energy_eV": -0.14, "bonded_neighbours_Å": {"C23": "Si12 1.79, Si11 1.84, Si27 1.88", "Si11": "C23 1.84, Si7 2.34, Si38 2.37, Si39 2.40"}, "loewdin_charges_e": {"C23": -0.85, "Si11": 0.39, "mean of all atoms": 0.04}, "gap_eV": {"r²SCAN+rVV10": 0.78, "HSE06-D3(BJ)": 1.15}, "dipole_e_Å": -0.24, "other_bonds_since_the_reactants": "Si7–Si11, Si11–Si38, Si12–C23 and C23–Si27 formed, and Si7–C23, Si11–Si12, Si11–Si27, C23–Si38 and C23–Si39 parted"}]}, "structures": {"about": "Positions in Å of the reacting groups and the atoms that hold them, with the vacuum along +z. The slab is periodic in its plane, so two bonded atoms may be printed a cell apart. The minima and saddles are r²SCAN+rVV10's.", "the path's start": "Si7 7.87 4.24 15.03; Si11 8.27 7.30 14.41; Si12 10.41 7.33 15.43; C23 7.64 5.70 13.62; Si27 7.45 9.42 13.96; Si38 5.91 5.65 12.73; Si39 9.17 5.52 12.44; Si43 9.28 9.25 12.43; Si59 9.34 7.39 11.06", "saddle 1": "Si7 8.06 4.02 14.94; Si11 8.35 7.45 14.25; Si12 10.40 7.44 15.41; C23 7.76 6.13 13.11; Si27 7.42 9.50 13.99; Si38 5.95 5.75 12.60; Si39 9.23 5.02 12.87; Si43 9.26 9.31 12.47; Si59 9.18 7.37 11.21", "saddle 2": "Si7 8.17 4.20 14.98; Si11 7.98 6.93 14.22; Si12 10.26 7.35 15.09; C23 8.54 6.40 12.56; Si27 7.45 9.29 13.94; Si38 5.93 5.75 12.64; Si39 9.41 4.84 12.93; Si43 9.22 9.36 12.42; Si59 9.17 7.45 11.17", "saddle 3": "Si7 8.34 3.98 14.78; Si11 7.48 5.74 13.62; Si12 9.63 7.57 14.73; C23 8.63 7.08 13.16; Si27 7.72 9.24 13.90; Si38 5.47 5.59 12.52; Si39 9.62 5.04 12.83; Si43 9.34 9.63 12.32; Si59 9.17 7.57 11.34", "saddle 4": "Si7 8.28 3.85 14.98; Si11 7.61 5.86 13.95; Si12 10.02 7.48 14.61; C23 8.24 7.50 14.55; Si27 7.63 9.18 13.97; Si38 5.61 5.64 12.70; Si39 9.31 5.55 12.36; Si43 9.26 9.35 12.32; Si59 9.33 7.44 11.04", "the path's end": "Si7 8.52 3.90 14.79; Si11 7.58 5.88 13.99; Si12 10.03 7.44 14.60; C23 8.25 7.51 14.54; Si27 7.64 9.18 13.97; Si38 5.61 5.65 12.70; Si39 9.32 5.52 12.39; Si43 9.27 9.35 12.32; Si59 9.31 7.42 11.06"}, "notes_on_the_results": {"doubts": ["In at least one state a bare dimer is flat, with opposed spins, where the clean face's are buckled. ", "The program warned of the lowest product in HSE06-D3(BJ) (dispersion reference change)."]}, "run_times": ["r²SCAN+rVV10 relaxation in our DFT code, with the learned potential PET-MAD choosing the steps, 6 runs (144 atoms): 41 to 112 s each on 16 vCPUs (AMD EPYC).", "r²SCAN+rVV10 single point in our DFT code, with a search for lower electronic states, 24 runs (144 atoms): 107 to 589 s each on 16 vCPUs (AMD EPYC, Intel Xeon).", "search for the step's paths with the learned potential PET-MAD and D3(BJ) (144 atoms): 2,491 s on 16 vCPUs (Intel Xeon).", "r²SCAN+rVV10 search for saddles and their ends in our DFT code, with the learned potential PET-MAD choosing the steps, 2 runs (144 atoms): 2,414 to 13,590 s each on 16 vCPUs (AMD EPYC).", "rev-vdW-DF2 single point in our DFT code, with a search for lower electronic states, 2 runs (144 atoms): 83 s each on 16 vCPUs (AMD EPYC).", "RPBE single point in our DFT code, with a search for lower electronic states, 2 runs (144 atoms): 62 to 66 s each on 16 vCPUs (AMD EPYC).", "HSE06-D3(BJ) single point in our DFT code, with a search for lower electronic states, 2 runs (144 atoms): 25 s each on one H200.", "rev-vdW-DF2 single points on 5 structures in our DFT code, with a search for lower electronic states (144 atoms): 425 s on 16 vCPUs (AMD EPYC).", "RPBE single points on 5 structures in our DFT code, with a search for lower electronic states (144 atoms): 615 s on 16 vCPUs (AMD EPYC).", "HSE06-D3(BJ) single points on 5 structures in our DFT code, with a search for lower electronic states (144 atoms): 98 s on one H200.", "r²SCAN+rVV10 single points on 5 structures in our DFT code, with a search for lower electronic states (144 atoms): 1,556 s on 32 vCPUs (AMD EPYC).", "r²SCAN+rVV10 force constants by finite differences in our DFT code, 6 runs (144 atoms): 409 to 3,309 s each on 16 vCPUs (AMD EPYC)."]}